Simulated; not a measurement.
{"material": "amorphous ZrO₂", "defect": "Ti in place of Zr", "method": "These results are calculated by density functional theory, in the hybrid HSE06 unless a key names another functional. The film is modelled by 6 periodic cells, with no surface, which were chosen from 12 for a low energy and a wide gap. First the learned potential PET-MAD-S 1.6 quenched them from the melt at about 70 K/ps, with springs to keep hot anions from pairing. r²SCAN then aged each by keeping whichever of over 100 local disturbances lowered it, and r²SCAN+rVV10 relaxed it to zero stress. Plain r²SCAN then relaxed its atoms once more. Each site is a random Zr atom of a cell. The film only relaxes about the defect, and isn't melted or annealed with it, so an impurity that was there during growth may be bonded otherwise. Our plane-wave PAW DFT code relaxed each charge at fixed volume and spin, first in r²SCAN (500 eV) from distorted starts and from the neighbouring charges' structures, and then in HSE06 (450 eV) from the best of those, at Γ. Spin–orbit coupling and zero-point motion are left out. Charged cells have Kumagai and Oba's correction, and vertical levels that of Gake et al., both in our own code, with the film's dielectric constants from perturbation theory in r²SCAN, at Γ in one to three of its cells.", "known_error": "In our tests, mostly on vacancies, H and main-group guests in oxides and nitrides, a site's thermodynamic level in HSE06 moved by 0.05 eV in VASP at the same structures (root mean square), by 0.2 in a cell four times as large, and by 0.2 with 60% more starts, which moved a mean of six sites by 0.1. Most hardly moved, and a few by 1 eV or more. Those starts moved HSE06's vertical levels by 0.4 eV, and formation energies in both HSE06 and r²SCAN by 0.2, apart from two sites in Si₃N₄. Where we compared them, HSE06's gaps of such cells lay from about 1.5 eV under measured ones (SiO₂ and AlN) to about 1 over (Nb₂O₅), so whether a level near an edge is in a real film's gap isn't settled.", "check_against_measurements": "In HSE06, eleven vertical levels in amorphous oxides were 0.9 eV from measured absorption, photoemission and detrapping energies (root mean square), which misses our bar of 0.6, though an absorption also has the attraction that these leave out. The error in a change was 1.2 eV, against 2.1 for predicting none. HSE06's thermodynamic levels in two silicate glasses failed against redox potentials in melts: under 80% of pairs were in order, and changes were worse than predicting none. A melt compensates each charge and these cells don't, and the errors follow the defect's charge, by about 1 eV for each unit.", "definitions": "A level is the Fermi level at which two relaxed charges are equal in energy, whatever barrier lies between them. A vertical level keeps the atoms of its first charge, and has no attraction between electron and hole. Each method's edges are its own highest filled and lowest empty levels of the same cell with nothing added. They can be tail states, and they and the film's own traps can lie on the miscoordinated atoms that a fast quench leaves. U is the level at which a charge gains an electron less that at which it loses one. It is given only at sites where every carrier is on or beside the defect, and the spin on the Ti changes in both steps with no bond between anions made or broken, so its mean needn't be the difference of the mean levels. A carrier counts as spread if under about half of it lies in a sphere of 15 atoms' volume. So small a cell can't hold a shallow, hydrogen-like state. A state with no unpaired electron is spin-restricted. Each method has its own state of each charge, which is the lowest that it found, except that one with a spread carrier has to be 0.7 eV lower to count, and one with a carrier trapped elsewhere 0.5 eV. Charges that weren't tried can be lower, as the film itself can trap further carriers. A bond is any contact within 0.45 Å of the covalent radii's sum that no third atom bridges at over 80°. Formation energies have the Fermi level at the method's own valence edge, and exchange atoms with ω-Ti and ω-Zr. They leave out what the glass itself gained, where undoing the defect shows a gain. If the Ti held all the change, its formal valence would be the charge plus 4. An atom's spin or share is that in its Voronoi cell.", "charges_tried": ["+1", "0", "−1", "−2"], "site": "6 of 6", "place_angstrom": [0.28, 0.51, 7.99], "bonds_of_the_Zr_that_was_there_in_r2scan": "O at 2.07, O at 2.09, O at 2.10, O at 2.16, O at 2.17, O at 2.24, O at 2.35 Å", "the_host_cells_atoms_by_number_of_bonds_in_r2scan": {"O": {"2": 3, "3": 46, "4": 23}, "Zr": {"5": 1, "6": 15, "7": 19, "8": 1}}, "structure_before_relaxing_made_from_the_r2scan_host": {"lattice_angstrom": [[10.994, 0.081, 0.074], [0.081, 10.905, 0.126], [0.074, 0.126, 11.398]], "positions_angstrom": {"O1": [4.86, 6.27, 2.72], "O2": [1.33, 9.78, 9.16], "O3": [1.56, 4.63, 2.19], "O4": [8.63, 9.08, 5.44], "O5": [1.15, 8.59, 0.86], "O6": [3.17, 3.55, 7.18], "O7": [1.29, 1.63, 1.76], "O8": [3.25, 0.79, 4.55], "O9": [8.78, 1.88, 11.35], "O10": [1.94, 6.89, 8.3], "O11": [4.23, 0.2, 7.14], "O12": [4.74, 4.0, 4.58], "O13": [1.36, 8.25, 5.72], "O14": [10.68, 7.02, 3.38], "O15": [9.12, 9.49, 0.29], "O16": [6.85, 5.17, 5.95], "O17": [9.93, 2.84, 2.06], "O18": [4.96, 5.86, 8.53], "O19": [7.55, 9.6, 9.31], "O20": [2.74, 5.62, 5.71], "O21": [7.05, 10.8, 6.62], "O22": [7.15, 7.21, 10.56], "O23": [6.08, 8.7, 4.34], "O24": [2.41, 1.27, 8.63], "O25": [8.53, 10.79, 3.04], "O26": [8.61, 3.41, 7.22], "O27": [5.68, 0.13, 3.44], "O28": [7.58, 5.42, 1.07], "O29": [0.25, 1.06, 4.26], "O30": [7.29, 3.99, 10.38], "O31": [9.87, 10.48, 9.27], "O32": [3.7, 9.11, 5.3], "O33": [3.99, 8.4, 8.26], "O34": [10.1, 6.32, 1.08], "O35": [4.88, 6.81, 5.82], "O36": [9.74, 4.17, 11.08], "O37": [2.22, 6.03, 0.09], "O38": [5.79, 3.35, 7.77], "O39": [5.4, 1.76, 5.48], "O40": [8.26, 4.4, 3.23], "O41": [3.13, 10.69, 11.05], "O42": [10.56, 3.95, 4.82], "O43": [4.65, 7.76, 10.76], "O44": [3.84, 3.52, 2.21], "O45": [0.65, 4.57, 8.17], "O46": [1.56, 3.14, 10.99], "O47": [7.77, 1.54, 8.84], "O48": [0.28, 0.12, 0.01], "O49": [0.97, 2.34, 6.91], "O50": [8.19, 2.13, 5.07], "O51": [9.76, 0.25, 6.69], "O52": [10.43, 7.45, 10.1], "O53": [6.68, 10.76, 0.66], "O54": [9.17, 5.47, 8.89], "O55": [4.88, 5.27, 11.4], "O56": [10.93, 6.08, 6.26], "O57": [7.51, 7.74, 2.2], "O58": [3.2, 4.48, 9.71], "O59": [2.13, 3.36, 4.54], "O60": [9.99, 8.19, 7.39], "O61": [2.49, 6.91, 3.2], "O62": [8.65, 6.5, 4.8], "O63": [4.62, 2.54, 10.69], "O64": [10.85, 9.64, 4.29], "O65": [10.77, 2.22, 9.39], "O66": [2.59, 9.57, 2.97], "O67": [6.43, 2.47, 2.07], "O68": [5.2, 10.3, 9.78], "O69": [3.85, 0.82, 1.68], "O70": [1.78, 10.8, 6.7], "O71": [5.13, 8.7, 1.71], "O72": [6.96, 8.06, 7.41], "Zr73": [1.81, 3.17, 8.94], "Zr74": [4.86, 4.76, 6.45], "Zr75": [8.81, 6.31, 2.68], "Zr76": [0.59, 2.77, 3.28], "Zr77": [10.78, 2.15, 0.3], "Zr78": [8.27, 11.0, 10.63], "Zr79": [2.06, 10.68, 1.35], "Zr80": [8.59, 9.63, 7.56], "Zr81": [4.85, 0.69, 11.36], "Zr82": [5.99, 8.37, 9.26], "Zr83": [1.09, 4.3, 6.12], "Zr84": [8.92, 3.3, 9.26], "Zr85": [1.01, 6.73, 1.73], "Zr86": [5.31, 10.55, 5.5], "Zr87": [2.97, 1.64, 6.38], "Zr88": [1.74, 10.13, 4.79], "Zr89": [10.83, 6.56, 8.28], "Zr90": [9.38, 0.24, 4.6], "Zr91": [4.16, 8.17, 3.35], "Zr92": [8.58, 4.17, 5.24], "Zr93": [4.9, 2.08, 3.3], "Zr94": [6.91, 7.29, 5.61], "Zr95": [7.09, 1.93, 6.89], "Zr96": [8.93, 6.11, 10.81], "Zr97": [6.99, 9.75, 2.47], "Zr98": [10.95, 9.33, 10.79], "Zr99": [10.35, 7.87, 5.25], "Zr100": [8.01, 3.36, 1.32], "Zr101": [3.33, 10.3, 8.94], "Zr102": [2.94, 4.11, 0.49], "Zr103": [3.01, 7.53, 6.56], "Zr104": [3.26, 4.99, 3.58], "Zr105": [5.44, 4.09, 9.67], "Zr106": [3.37, 6.56, 9.74], "Zr107": [5.81, 6.78, 0.9], "Ti108": [0.28, 0.51, 7.99]}}, "gap_in_hse06_ev": 5.24, "gap_in_r2scan_ev": 4.07, "levels": [{"charges": "+1/0", "above_valence_edge_in_hse06_ev": 0.84, "below_conduction_edge_in_hse06_ev": 4.4, "above_valence_edge_in_r2scan_ev": 0.15, "notes_on_hse06": ["Here the spin changes on the atoms beside the Ti, and hardly on the Ti itself."]}, {"charges": "0/−1", "above_valence_edge_in_hse06_ev": 3.52, "below_conduction_edge_in_hse06_ev": 1.72, "above_valence_edge_in_r2scan_ev": 3.06}, {"charges": "−1/−2", "above_valence_edge_in_hse06_ev": 5.03, "below_conduction_edge_in_hse06_ev": 0.2, "above_valence_edge_in_r2scan_ev": 4.07}], "vertical_levels": [{"from_charge": "+1", "to_charge": "0", "above_valence_edge_in_hse06_ev": 2.6, "below_conduction_edge_in_hse06_ev": 2.64}, {"from_charge": "0", "to_charge": "−1", "above_valence_edge_in_hse06_ev": 4.81, "below_conduction_edge_in_hse06_ev": 0.43}, {"from_charge": "−1", "to_charge": "0", "above_valence_edge_in_hse06_ev": 2.37, "below_conduction_edge_in_hse06_ev": 2.87}, {"from_charge": "−2", "to_charge": "−1", "above_valence_edge_in_hse06_ev": 4.04, "below_conduction_edge_in_hse06_ev": 1.2}], "u_by_charge_in_hse06_ev": {"−1": 1.52}, "states_in_hse06": [{"charge": "+1", "unpaired_electrons": 1, "carriers": "on or beside the defect", "lowest_of_the_charges_tried_at_fermi_levels": "below 0.84 eV", "formation_energy_in_r2scan_ev": 1.56, "correction_included_in_hse06_ev": -0.01, "bonds_of_the_added_Ti": "O at 1.86, O at 1.95, O at 1.98, O at 2.02, O at 2.04, O at 2.06 Å", "atoms_with_most_spin": [{"atom": "O49", "spin": 0.62, "from_the_added_atom_angstrom": 2.1, "bonds": "Ti at 2.06, Zr at 2.33, Zr at 2.44, Zr at 2.53 Å"}, {"atom": "O70", "spin": 0.34, "from_the_added_atom_angstrom": 2.0, "bonds": "Ti at 2.04, Zr at 2.14, Zr at 2.20, Zr at 2.76 Å"}], "other_minima": [{"uncorrected_energy_over_this_in_hse06_ev": 0.57, "unpaired_electrons": 1}], "unpaired_electrons_tried_in_either_method": [1], "starts": {"HSE06": 3, "r²SCAN": 11}, "largest_force_ev_per_angstrom": 0.049, "relaxed_positions_of_atoms_that_moved_over_0.15_angstrom": {"O2": [1.27, 10.03, 9.09], "O6": [3.05, 3.6, 7.06], "O11": [4.33, -0.03, 7.1], "O13": [1.38, 8.44, 5.88], "O21": [7.2, 10.83, 6.56], "O24": [2.92, 1.44, 8.62], "O38": [5.66, 3.27, 7.72], "O45": [0.6, 4.42, 8.07], "O49": [0.91, 2.13, 7.02], "O51": [9.91, 0.17, 6.75], "O56": [11.14, 6.16, 6.24], "O59": [2.07, 3.47, 4.44], "O65": [10.82, 2.07, 9.34], "O70": [1.78, 11.09, 6.8], "Zr86": [5.43, 10.46, 5.49], "Zr87": [3.33, 1.64, 6.46]}}, {"charge": "0", "unpaired_electrons": 0, "lowest_of_the_charges_tried_at_fermi_levels": "above 0.84 eV and below 3.52 eV", "formation_energy_in_r2scan_ev": 1.71, "bonds_of_the_added_Ti": "O at 1.85, O at 1.86, O at 1.92, O at 1.96, O at 2.12, O at 2.49 Å", "unpaired_electrons_tried_in_either_method": [0], "starts": {"HSE06": 2, "r²SCAN": 9}, "largest_force_ev_per_angstrom": 0.008, "relaxed_positions_of_atoms_that_moved_over_0.15_angstrom": {"O2": [1.97, 8.86, 9.7], "O4": [8.75, 9.25, 5.46], "O5": [1.09, 8.67, 1.02], "O8": [3.12, 0.74, 4.71], "O10": [1.94, 6.78, 8.14], "O11": [4.09, 0.0, 7.19], "O15": [9.26, 9.52, 0.16], "O18": [4.83, 5.79, 8.42], "O19": [7.71, 9.61, 9.3], "O31": [10.32, 10.45, 9.06], "O39": [5.29, 1.71, 5.64], "O41": [3.23, 10.77, 11.14], "O48": [0.41, 0.12, -0.1], "O51": [9.63, 0.5, 6.68], "O58": [3.1, 4.59, 9.74], "O70": [1.47, 10.76, 6.85], "Zr87": [2.95, 1.52, 6.54], "Zr98": [11.15, 9.31, 10.73], "Zr101": [3.32, 10.2, 9.11], "Zr106": [3.25, 6.75, 9.72], "Ti108": [0.08, 0.75, 7.7]}}, {"charge": "−1", "unpaired_electrons": 1, "carriers": "on or beside the defect", "lowest_of_the_charges_tried_at_fermi_levels": "above 3.52 eV and below 5.03 eV", "formation_energy_in_r2scan_ev": 4.77, "correction_included_in_hse06_ev": 0.15, "bonds_of_the_added_Ti": "O at 1.99, O at 2.02, O at 2.04, O at 2.06, O at 2.12, O at 2.35 Å", "atoms_with_most_spin": [{"atom": "Ti108", "spin": 0.9}], "other_minima": [{"uncorrected_energy_over_this_in_hse06_ev": 0.1, "unpaired_electrons": 1}], "unpaired_electrons_tried_in_either_method": [1], "starts": {"HSE06": 3, "r²SCAN": 11}, "largest_force_ev_per_angstrom": 0.016, "relaxed_positions_of_atoms_that_moved_over_0.15_angstrom": {"O2": [1.72, 9.11, 9.46], "O10": [1.99, 6.76, 8.2], "O11": [4.09, 0.09, 7.14], "O24": [2.26, 1.18, 8.66], "O31": [10.07, 10.49, 9.21], "O51": [9.54, 0.4, 6.68], "O63": [4.67, 2.45, 10.58], "O70": [1.51, 10.84, 6.71], "Zr87": [2.87, 1.56, 6.46], "Ti108": [0.1, 0.75, 7.83]}}, {"charge": "−2", "unpaired_electrons": 2, "carriers": "on or beside the defect", "lowest_of_the_charges_tried_at_fermi_levels": "above 5.03 eV", "formation_energy_in_r2scan_ev": 8.84, "correction_included_in_hse06_ev": 0.46, "bonds_of_the_added_Ti": "O at 2.10, O at 2.13, O at 2.13, O at 2.22, O at 2.22, O at 2.39 Å", "atoms_with_most_spin": [{"atom": "Ti108", "spin": 1.63}], "other_minima": [{"uncorrected_energy_over_this_in_hse06_ev": 0.16, "unpaired_electrons": 0}], "unpaired_electrons_tried_in_either_method": [0, 2], "starts": {"HSE06": 4, "r²SCAN": 15}, "largest_force_ev_per_angstrom": 0.027, "relaxed_positions_of_atoms_that_moved_over_0.15_angstrom": {"O2": [1.57, 9.26, 9.34], "O21": [6.92, 10.72, 6.7], "O51": [9.35, 0.45, 6.69], "O63": [4.72, 2.43, 10.59], "O65": [10.73, 2.36, 9.49], "O70": [1.62, 10.83, 6.68], "Ti108": [0.14, 0.72, 7.89]}}]}